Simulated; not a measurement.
{"formula": "C16H10HgN4S4", "space_group": "C2", "property": "effective masses", "method": {"name": "r²SCAN+rVV10 without spin–orbit coupling or phonons, as the bare bands' conductivity masses, averaged over each edge's carriers at 300 K", "program": "The DFT code and BoltzTraP2 26.3.1"}, "notes": ["A carrier's mass is the harmonic mean over directions.", "The distance to the next band is the least at one k-point, among the states within 0.1 eV of the edge.", "A density-of-states mass gives the effective density of states at 300 K, and can lie under the conductivity mass where a band isn't parabolic.", "Values are capped at 50 mₑ. A heavier mass is only rough, and the interpolation's noise can make it far too light.", "Coordinates of k are in the reciprocal axes of the conventional cell.", "The remaining notes are on the crystal's structure and ground state.", "In a crystal of molecules, the gap in r²SCAN+rVV10 was typically 35 to 45% narrower than by G₀W₀ in our tests."], "caution": "Some of these results are doubtful; see the notes after them.", "structure": {"cell": {"a": 22.674, "b": 4.938, "c": 8.011, "beta": 108.87}, "sites": [["Hg", "2a", 0, -0.0099, 0], ["C", "4c", 0.0619, 0.2438, 0.3523], ["C", "4c", 0.1253, 0.5564, 0.3137], ["C", "4c", 0.1306, 0.701, 0.0228], ["C", "4c", 0.1512, 0.7297, 0.2066], ["C", "4c", 0.1528, 0.8728, 0.9196], ["C", "4c", 0.1955, 0.9282, 0.2852], ["C", "4c", 0.1958, 0.0733, -0.0017], ["C", "4c", 0.2176, 0.0987, 0.1812], ["N", "4c", 0.08, 0.3726, 0.2333], ["N", "4c", 0.1432, 0.5774, 0.4872], ["H", "4c", 0.0978, 0.541, 0.9627], ["H", "4c", 0.1369, 0.8498, 0.7774], ["H", "4c", 0.2119, 0.9492, 0.4276], ["H", "4c", 0.2132, 0.2077, 0.9177], ["H", "4c", 0.252, 0.2511, 0.2434], ["S", "4c", 0.0059, 0.9921, 0.3009], ["S", "4c", 0.1026, 0.3598, 0.5619]], "relaxed_in": "r²SCAN+rVV10", "starting_structure": "a measured one from the Crystallography Open Database"}, "values": {"electron_mass_mₑ": 0.7, "electron_masses_by_direction_mₑ": {"along c": 0.24, "along b": 9.5, "normal to the bc plane": "over 50"}, "electron_density_of_states_mass_mₑ": 3.0, "effective_density_of_conduction_states_at_300_K_per_cm3": 1.3e+20, "conduction_bottom_at": "zone-boundary point k = (0.5, 0.5, 0)", "distance_to_the_next_conduction_band_eV": 0.28, "hole_mass_mₑ": 10, "hole_masses_by_direction_mₑ": {"along b": 4.8, "at 2° from c": 15, "at 2° from the normal to the bc plane": "over 50"}, "hole_density_of_states_mass_mₑ": 8.7, "effective_density_of_valence_states_at_300_K_per_cm3": 6.4e+20, "valence_top_at": "zone-boundary point k = (0.5, 0.5, 0)", "distance_to_the_next_valence_band_eV": 0.04}, "ground_state": {"method": "r²SCAN+rVV10", "program": "dft", "energy_above_hull_meV_per_atom": 232, "magnetic_order": "none"}, "notes_on_the_results": {"notes": ["Electrons, whose edge lies at the zone-boundary point k = (0.5, 0.5, 0): 0.24 mₑ along c, 9.52 along b and 160 normal to the bc plane, with a harmonic mean of 0.70. Their density-of-states mass, with all bands and valleys, is 3.04 mₑ. At the edge's own wavevector, the next band lies 0.62 eV higher. Among the states within 0.1 eV of the edge, that vertical distance falls to about 0.28 eV.", "Holes, whose edge lies at the zone-boundary point k = (0.5, 0.5, 0): 4.76 mₑ along b, 15.4 at 2° from c and 69 at 2° from the normal to the bc plane, with a harmonic mean of 10.4. Their density-of-states mass, with all bands and valleys, is 8.70 mₑ. At the edge's own wavevector, the next band lies 0.10 eV lower. Among the states within 0.1 eV of the edge, that vertical distance falls to about 0.04 eV."], "on_the_method": {"known_error": "We have no test on crystals of molecules or on bands as narrow as its holes', whose masses depend strongly on the functional, and whose real carriers often hop as small polarons."}}, "run_times": {"this_property": ["r²SCAN+rVV10 single point with band energies, 7 runs (35 atoms, 30 k-points): from 10 s (bands at 2 k-points) to 86 s (bands at 320 k-points) on 16 vCPUs, summing to 5.5 min.", "BoltzTraP2, band interpolation and Boltzmann transport (35 atoms, 5 bands, 778 irreducible k-points): 31 s on 4 vCPUs (AMD EPYC).", "Together these used 90 vCPU-minutes."]}}